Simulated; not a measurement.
{"formula": "Sc3Hf2Cu3", "space_group": "Immm", "property": "electric field gradients and quadrupole couplings", "method": {"name": "r²SCAN", "program": "dft", "known_error": "In our tests on 74 crystals, 83 quadrupole couplings of various elements lay typically 10% from the measured ones, and within 25% four times in five, though small ones can be far off."}, "notes": ["The gradients are for atoms at rest. Vzz is the tensor's principal value of largest size. A coupling is the size of eQVzz/h, for the isotope's tabulated quadrupole moment Q (Stone, IAEA, INDC(NDS)-0833, 2021). A site's number counts its element's sites in the structure's order.", "Spin–orbit coupling is left out, which can move the gradients at and beside Hf. In our tests it moved some heavy elements' by next to nothing, and Bi's in Bi₂Se₃ by over half."], "caution": "Some of these results are doubtful; see the notes after them.", "values": {"sites": {"Sc1": {"Vzz_1e21_V_per_m2": -0.21, "asymmetry": 0.24, "isotope": "45Sc", "quadrupole_coupling_size_MHz": 1.09, "highest_NQR_line_MHz": 0.233}, "Sc2": {"Vzz_1e21_V_per_m2": 1.62, "asymmetry": 0.54, "isotope": "45Sc", "quadrupole_coupling_size_MHz": 8.63, "highest_NQR_line_MHz": 1.79}, "Hf": {"Vzz_1e21_V_per_m2": 19.5, "asymmetry": 0.42, "isotope": "177Hf", "quadrupole_coupling_size_MHz": 1592, "highest_NQR_line_MHz": 335}, "Cu1": {"Vzz_1e21_V_per_m2": -1.21, "asymmetry": 0.21, "Vzz_axis": "along b", "isotope": "63Cu", "quadrupole_coupling_size_MHz": 6.43, "highest_NQR_line_MHz": 3.24}, "Cu2": {"Vzz_1e21_V_per_m2": 0.74, "asymmetry": 0.08, "Vzz_axis": "along c", "isotope": "63Cu", "quadrupole_coupling_size_MHz": 3.96, "highest_NQR_line_MHz": 1.98}}}, "structure": {"cell": {"a": 3.222, "b": 4.716, "c": 19.412}, "sites": [["Sc", "2a", 0, 0, 0], ["Sc", "4j", 0.5, 0, 0.3801], ["Hf", "4i", 0, 0, 0.2282], ["Cu", "2c", 0.5, 0.5, 0], ["Cu", "4j", 0.5, 0, 0.1142]], "relaxed_in": "r²SCAN", "starting_structure": "a calculated one from the Alexandria database"}, "ground_state": {"method": "r²SCAN", "program": "dft", "energy_above_hull_meV_per_atom": 50, "magnetic_order": "none"}, "notes_on_the_results": {"notes": ["At Cu1, a coarser mesh of k-points changes the gradient by 8%.", "By Löwdin's projections, Cu1's d orbitals hold 9.69 electrons, and dxy + dx²−y² − (dxz + dyz)/2 − dz² is 0.00, with z along the axis of Vzz; Cu2's d orbitals hold 9.67 electrons, and dxy + dx²−y² − (dxz + dyz)/2 − dz² is +0.01, with z along the axis of Vzz. These counts move charge from anions to cations, so they compare only between sites with like neighbours, and to about 0.03 electron. A positive imbalance makes Vzz more positive, but uneven p orbitals, which aren't counted, often outweigh it.", "At Sc1, Sc2 and Hf, a coarser mesh of k-points may change the gradient by up to a quarter, or by 0.04 × 10²¹ V/m² where it is small."]}, "run_times": {"this_property": ["r²SCAN single point with electric field gradients, 2 runs (8 atoms): 29 s (1,280 k-points) and 44 s (2,592 k-points) on 16 vCPUs (AMD EPYC).", "r²SCAN single point (8 atoms, 640 k-points): 59 s on 4 vCPUs (AMD EPYC).", "Together these used 23 vCPU-minutes."]}}